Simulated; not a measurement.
{"formula": "Ca3LaSe4", "space_group": "I4/mmm", "property": "plasma frequency and Fermi velocity", "method": {"name": "r²SCAN+rVV10", "program": "The DFT code and BoltzTraP2 26.3.1", "known_error": "In our tests on 28 metals, its plasma frequencies missed the measured ones by 13% in the median and were mostly too high, most of all in the magnets Fe and FeSn, at 1.7 and 2.6 times the measured."}, "notes": ["BoltzTraP2 interpolated the bands from 100 irreducible k-points. The sums over the Fermi surface are at 300 K, without spin–orbit coupling. The plasma frequency is Drude's, unscreened. All electrons are taken to have one mean free path λ, which isn't calculated. Correlations that make electrons heavier are left out."], "values": {"plasma_frequency_eV": 3.25, "rms_fermi_velocity_1e5_m_per_s": 6.56, "resistivity_times_mean_free_path_1e-16_ohm_m2": 30.8, "lowest_plasma_frequency_eV": 2.91, "highest_plasma_frequency_eV": 3.41, "resistivity_times_mean_free_path_along_best_axis_1e-16_ohm_m2": 28.1, "resistivity_times_mean_free_path_along_worst_axis_1e-16_ohm_m2": 38.2}, "structure": {"cell": {"a": 5.956, "c": 11.907}, "sites": [["Ca", "2a", 0, 0, 0], ["Ca", "4d", 0, 0.5, 0.25], ["La", "2b", 0, 0, 0.5], ["Se", "4c", 0, 0.5, 0], ["Se", "4e", 0, 0, 0.2458]], "relaxed_in": "r²SCAN+rVV10", "starting_structure": "a calculated one from the Alexandria database"}, "ground_state": {"method": "r²SCAN+rVV10", "program": "dft", "energy_above_hull_meV_per_atom": 46, "magnetic_order": "none"}, "notes_on_the_results": {"notes": ["The plasma frequency is 3.41 eV in the ab plane and 2.91 along c, with a root mean square of 3.25. On their own k-mesh, these sums have 0.25 states per eV and atom at the Fermi level.", "The resistivity times λ is 28.1 × 10⁻¹⁶ Ω m² in the ab plane and 38.2 along c, with a harmonic mean of 30.8."]}, "run_times": {"this_property": ["r²SCAN+rVV10 single point with band energies (8 atoms, 200 k-points, bands at 46 k-points): 19 s on 4 vCPUs (Intel Xeon).", "r²SCAN+rVV10 single point with band energies, 2 runs (8 atoms, 200 k-points): 12 s (bands at 100 k-points) and 26 s (bands at 320 k-points) on 16 vCPUs (Intel Xeon).", "BoltzTraP2, band interpolation and Boltzmann transport, 2 runs (8 atoms, 4 bands): 4 s (46 irreducible k-points) and 5 s (100 irreducible k-points) on 4 vCPUs (AMD EPYC).", "Together these used 12 vCPU-minutes."]}}